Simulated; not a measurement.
{"formula": "La3CoIn3Si2", "space_group": "P-62m", "property": "electric field gradients and quadrupole couplings", "method": {"name": "r²SCAN", "program": "dft", "known_error": "In our tests on 74 crystals, none a known magnet or with a U, 83 quadrupole couplings lay typically 10% from the measured ones, but small ones can be far off, and in four salts with nearly degenerate d orbitals Fe's Mössbauer splittings were mostly 1.6 to 3 times too large."}, "notes": ["The gradients are for atoms at rest. Vzz is the tensor's principal value of largest size. A coupling is the size of eQVzz/h, for the isotope's tabulated quadrupole moment Q (Stone, IAEA, INDC(NDS)-0833, 2021).", "Spin–orbit coupling is left out, which can move the gradients at and beside In. In our tests it moved some heavy elements' by next to nothing, and Bi's in Bi₂Se₃ by over half.", "The gradients are those of the magnetic state, whose order, uneven filling of the orbitals or slight distortion can give a site a gradient or an asymmetry that the structure's symmetry forbids. Where it makes a site's atoms differ, the largest is given. An NQR line leaves out the hyperfine field of that order, which would split it.", "The remaining notes are on the crystal's structure and ground state.", "r²SCAN puts the magnetic metals Cr, Fe and Co too low in energy beside many of their compounds, so one that has been made can seem unstable, most of all where that element is among its competing phases.", "r²SCAN can give a metal moments that are too large, or that the real one lacks, and can choose the wrong order."], "caution": "Some of these results are doubtful; see the notes after them.", "structure": {"cell": {"a": 7.482, "c": 4.451}, "sites": [["La", "3f", 0.4011, 0, 0], ["Co", "1a", 0, 0, 0], ["In", "3g", 0.7618, 0, 0.5], ["Si", "2d", "1/3", "2/3", 0.5]], "relaxed_in": "r²SCAN", "starting_structure": "a guess, made by putting other elements into a known structure and scaling its cell"}, "values": {"sites": {"La": {"Vzz_1e21_V_per_m2": -4.07, "asymmetry": 0.72, "isotope": "139La", "quadrupole_coupling_size_MHz": 20.3, "highest_NQR_line_MHz": 4.1}, "Co": {"Vzz_1e21_V_per_m2": 6.49, "asymmetry": 0.0, "isotope": "59Co", "quadrupole_coupling_size_MHz": 65.9, "highest_NQR_line_MHz": 14.1}, "In": {"Vzz_1e21_V_per_m2": -11.9, "asymmetry": 0.01, "Vzz_axis": "along c", "isotope": "115In", "quadrupole_coupling_size_MHz": 223, "highest_NQR_line_MHz": 37.1}, "Si": {"Vzz_1e21_V_per_m2": -4.59, "asymmetry": 0.0}}}, "ground_state": {"method": "r²SCAN", "program": "dft", "energy_above_hull_meV_per_atom": 106, "magnetic_order": "antiferromagnetic"}, "notes_on_the_results": {"notes": ["By Löwdin's projections, In's p orbital along the axis of Vzz holds 0.87 electrons, and the two across it 0.65 each on average. These counts move charge from anions to cations, so they compare only between sites with like neighbours, and to about 0.03 electron. In our tests such counts followed large changes of a gradient, but not always those of about 10%.", "At La, Co and Si, a coarser mesh of k-points may change the gradient by up to a quarter, or by 0.04 × 10²¹ V/m² where it is small."]}, "run_times": {"this_property": ["r²SCAN single point with electric field gradients, 2 runs (18 atoms, spin-polarised): 53 s (294 k-points) and 80 s (567 k-points) on 16 vCPUs (AMD EPYC).", "r²SCAN single point (18 atoms, 294 k-points, spin-polarised): 58 s on 16 vCPUs (AMD EPYC).", "Together these used 51 vCPU-minutes."]}}